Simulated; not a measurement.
{"formula": "NbAu4", "space_group": "I4/mmm", "property": "plasma frequency and Fermi velocity", "method": {"name": "r²SCAN", "program": "The DFT code and BoltzTraP2 26.3.1", "known_error": "In our tests on 28 metals, its plasma frequencies missed the measured ones by 13% in the median and were mostly too high, most of all in the magnets Fe and FeSn, at 1.7 and 2.6 times the measured."}, "notes": ["BoltzTraP2 interpolated the bands from 572 irreducible k-points. The sums over the Fermi surface are at 300 K, without spin–orbit coupling. The plasma frequency is Drude's, unscreened. All electrons are taken to have one mean free path λ, which isn't calculated. Correlations that make electrons heavier are left out."], "caution": "The crystal's structure or ground state is in some doubt; see the notes after the results.", "structure": {"cell": {"a": 2.922, "c": 20.506}, "sites": [["Nb", "2a", 0, 0, 0], ["Au", "4e", 0, 0, 0.1995], ["Au", "4e", 0, 0, 0.4029]], "relaxed_in": "r²SCAN", "starting_structure": "a calculated one from the Alexandria database"}, "values": {"plasma_frequency_eV": 6.13, "rms_fermi_velocity_1e5_m_per_s": 7.42, "resistivity_times_mean_free_path_1e-16_ohm_m2": 10.3, "lowest_plasma_frequency_eV": 5.03, "highest_plasma_frequency_eV": 6.61, "resistivity_times_mean_free_path_along_best_axis_1e-16_ohm_m2": 9.1, "resistivity_times_mean_free_path_along_worst_axis_1e-16_ohm_m2": 13.8}, "ground_state": {"method": "r²SCAN", "program": "dft", "energy_above_hull_meV_per_atom": 3, "magnetic_order": "none"}, "notes_on_the_results": {"notes": ["The plasma frequency is 6.61 eV in the ab plane and 5.03 along c, with a root mean square of 6.13.", "The resistivity times λ is 9.10 × 10⁻¹⁶ Ω m² in the ab plane and 13.8 along c, with a harmonic mean of 10.3.", "The remaining notes are on the crystal's structure and ground state.", "Learned potentials relaxed some other structures of this formula and put them higher, and DFT didn't calculate them, so one may still be lower."]}, "run_times": {"this_property": ["r²SCAN single point with band energies, 4 runs (5 atoms, 484 k-points): from 9 s (bands at 106 k-points) to 13 s (bands at 320 k-points) on 4 vCPUs (AMD EPYC), summing to 45 s.", "r²SCAN single point with band energies (5 atoms, 484 k-points, bands at 572 k-points): 11 s on 16 vCPUs (AMD EPYC).", "BoltzTraP2, band interpolation and Boltzmann transport, 3 runs (5 atoms, 6 bands): from 13 s (106 irreducible k-points) to 13 s (572 irreducible k-points) on 4 vCPUs (Intel Xeon), summing to 39 s.", "Together these used 8.5 vCPU-minutes."]}}